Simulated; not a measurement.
{"formula": "Co2N", "space_group": "Cmmm", "property": "band gap", "method": {"name": "HSE06, without phonons or spin–orbit coupling", "program": "dft", "known_error": "In our tests HSE06 left no gap in two magnets that are measured to have one of about 1 eV or more."}, "notes": ["The calculation keeps the crystal's symmetry, so it could miss a gap that needs orbitals or charges to order, or atoms to pair.", "The remaining notes are on the crystal's structure and ground state.", "A real form can lie above another if it is made at high pressure or temperature. DFT can also misrank two forms, as r²SCAN puts rutile above anatase, and hcp Co above bcc.", "r²SCAN can give a metal moments that are too large, or that the real one lacks, and can choose the wrong order.", "r²SCAN puts the magnetic metals Cr, Fe and Co too low in energy beside many of their compounds, so this crystal's energy above the hull may be too high."], "caution": "Some of these results are doubtful; see the notes after them.", "structure": {"cell": {"a": 6.13, "b": 6.546, "c": 2.795}, "sites": [["Co", "4g", 0.2942, 0, 0], ["Co", "4j", 0, 0.2135, 0.5], ["N", "2a", 0, 0, 0], ["N", "2c", 0.5, 0, 0.5]], "relaxed_in": "r²SCAN", "starting_structure": "a calculated one from the Open Quantum Materials Database"}, "values": {"band_gap_eV": 0.0}, "ground_state": {"method": "r²SCAN", "program": "dft", "energy_above_hull_meV_per_atom": 204, "band_gap_eV": 0.0, "magnetic_order": "antiferromagnetic"}, "notes_on_the_results": {"notes": ["The valence and conduction bands overlap, by at least 0.06 eV.", "HSE06's state is the lower of two that were found with the d or f orbitals filled differently, by 3 meV per atom.", "The remaining notes are on the crystal's structure and ground state.", "The crystal's relaxation began in space group P4_2/mnm with 6 atoms in the primitive cell, and didn't keep that symmetry.", "Another structure of this formula, a measured one (COD 1528414) in space group Pnnm, lies 7 meV per atom below the crystal."]}, "run_times": {"this_property": ["HSE06 single point with band energies (6 atoms, 250 k-points, bands at 10 k-points, spin-polarised): 10 min on 16 vCPUs (AMD EPYC).", "PBEsol+U single point (6 atoms, 54 k-points, spin-polarised): 12 s on 4 vCPUs (AMD EPYC).", "PBEsol+U search for the lowest filling of the orbitals (6 atoms, 54 k-points, spin-polarised, light settings): 1.8 min on 4 vCPUs (AMD EPYC).", "PBEsol+U single point, 2 runs (6 atoms, 54 k-points, spin-polarised): 10 to 17 s each on 4 vCPUs (AMD EPYC).", "HSE06 single point with band energies (6 atoms, 250 k-points, bands at 10 k-points, spin-polarised): 67 s on 16 vCPUs (AMD EPYC).", "Together these used 3.2 vCPU-hours."]}}